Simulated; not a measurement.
{"formula": "V4WRu5", "space_group": "P4/mmm", "property": "Bader charges", "method": {"name": "r²SCAN, with Bader's analysis of the density", "program": "our DFT code", "known_error": "In our tests on over 100 crystals, our DFT code's and VASP's mean charges of an element differed by 0.01 e in the median, and by about 0.3 e at most, in perchlorates, where our DFT code's match a calculation with all the electrons."}, "notes": ["Sites are numbered by element in the order of the structure's list, and are given only where an element's atoms differ by 0.05 e or more.", "A Bader charge is not an oxidation state: in a salt it's usually smaller, and in an alloy it also counts how the atoms share the space.", "Our own script averages the atoms' charges, and gives any maximum of the density on a bond between two like atoms of a non-metal or metalloid to those atoms.", "Electrons between the atoms, as in an electride, count as an atom's unless the density has a maximum there.", "The values leave out spin–orbit coupling.", "The remaining notes are on the crystal's structure and ground state.", "r²SCAN can give a metal moments that are too large, or that the real one lacks, and can choose the wrong order."], "caution": "The crystal's structure or ground state is in some doubt; see the notes after the results.", "values": {"mean_charges_e": {"V": 1.13, "W": 0.57, "Ru": -1.02}, "charges_of_unlike_sites_e": {"Ru1": -1.11, "Ru2": -0.9, "Ru3": -1.09}, "mean_basin_volumes_Å3": {"V": 9.0, "W": 15.5, "Ru": 17.0}}, "structure": {"cell": {"a": 2.934, "c": 15.884}, "sites": [["V", "2g", 0, 0, 0.2082], ["V", "2g", 0, 0, 0.4032], ["W", "1a", 0, 0, 0], ["Ru", "1d", 0.5, 0.5, 0.5], ["Ru", "2h", 0.5, 0.5, 0.1189], ["Ru", "2h", 0.5, 0.5, 0.3072]], "relaxed_in": "r²SCAN", "starting_structure": "a calculated one from the Alexandria database"}, "ground_state": {"method": "r²SCAN", "program": "our DFT code", "energy_above_hull_meV_per_atom": 68, "magnetic_order": "ferromagnetic", "kind_of_order_is_decided_in_this_method": false}, "notes_on_the_results": {"notes": ["The remaining notes are on the crystal's structure and ground state.", "The magnetic order is undecided, since the lowest states are too close to rank with confidence."]}, "run_times": {"this_property": ["Our DFT code, r²SCAN single point with Bader charges (10 atoms, 676 k-points, spin-polarised): 30 s on 16 vCPUs (AMD EPYC)."]}}